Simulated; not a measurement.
{"formula": "Sr3PbNiO6", "space_group": "R-3c", "property": "phonon spectrum", "method": {"name": "harmonic phonons by finite displacements in r²SCAN+U", "program": "The DFT code for the forces and phonopy 4.13 for the interpolation, with our own scripts for the force constants and sums", "known_error": "In our tests of r²SCAN on magnetic insulators, mostly with a U, the highest optical frequency at Γ, without any longitudinal shift, was typically 1% from the measured one and at worst 35% (17 crystals), and the entropy, which lacks the spins' part, up to 22% too low (4)."}, "notes": ["The force constants are from frozen waves at 6 distinct wavevectors, on a superlattice that is at least 13 Å across.", "Its magnetic state has less symmetry than its space group, as has any distortion that comes with it, which can split modes, and where it makes two kinds of one named point, the softer is listed.", "The LO–TO splitting is from Born charges and ε∞ found by perturbation theory with PBEsol+U, on the crystal as relaxed in PBEsol+U, with a U of 6.2 eV on Ni, so the longitudinal modes and the highest frequency are less sure than the rest.", "The sums over the modes are given whether or not the crystal survives to each temperature, and leave out anharmonicity, thermal expansion and the spins' part.", "An instability between the calculated wavevectors could be missed, as could a weak one to a uniform strain.", "The Debye temperature is that of a Debye spectrum with the same mean frequency, and can lie far from the usual one, which rests on the sound waves.", "The dispersion's lines are in the reciprocal axes of the conventional cell, and run from Γ up to the wave that doubles the primitive cell. A point with * is interpolated, which is least sure for the lowest branches, and can make a real mode imaginary. At ζ = 0 the longitudinal modes have their shift for that direction. The moments make some equivalent directions unlike. Each line is only one of those, and its indices don't say which.", "Wavevectors q are in the reciprocal axes of the conventional cell.", "The vibrations are calculated without spin–orbit coupling, which can shift them with such heavy atoms.", "The remaining notes are on the crystal's structure and ground state.", "In our tests on oxides of divalent Mn or Ni, the gap in r²SCAN with a U was mostly too narrow, by up to 1.8 eV.", "r²SCAN+U can choose the wrong magnetic order, or give one to a crystal that really has none."], "values": {"has_imaginary_modes": false, "highest_frequency_cm-1": 539, "optical_frequencies_at_gamma_cm-1": [84, 84, 106, 106, 111, 111, 119, 119, 127, 130, 135, 135, 142, 148, 148, 152, 152, 174, 177, 182, 182, 190, 190, 190, 190, 209, 223, 228, 239, 265, 276, 280, 280, 297, 297, 298, 298, 310, 310, 326, 326, 338, 358, 358, 381, 381, 387, 387, 399, 399, 406, 408, 409, 409, 443, 443, 449, 453, 464, 464, 496, 519, 536], "frequencies_at_zone_boundary_cm-1": {"q = (1/2, 0, 1/2)": [61, 61, 75, 75, 104, 104, 112, 112, 118, 118, 121, 121, 130, 130, 135, 135, 139, 139, 158, 158, 160, 160, 175, 175, 190, 190, 203, 203, 203, 203, 235, 235, 274, 274, 284, 284, 292, 292, 302, 302, 317, 317, 332, 332, 345, 345, 378, 378, 384, 384, 390, 390, 407, 407, 420, 420, 432, 432, 450, 450, 477, 477, 505, 505, 528, 528], "q = (0, 1/2, 1)": [71, 81, 82, 92, 98, 98, 104, 106, 112, 115, 122, 124, 132, 133, 138, 140, 147, 152, 152, 158, 167, 171, 171, 178, 182, 188, 188, 195, 201, 201, 232, 236, 259, 261, 269, 281, 297, 297, 301, 306, 311, 325, 334, 339, 341, 357, 370, 370, 374, 377, 393, 393, 394, 397, 412, 415, 441, 460, 471, 474, 477, 479, 489, 497, 517, 539], "q = (0, 0, 3/2)": [92, 92, 92, 92, 113, 113, 113, 113, 115, 115, 116, 116, 130, 130, 130, 130, 154, 154, 160, 160, 160, 160, 171, 171, 186, 186, 188, 188, 188, 188, 261, 261, 261, 261, 269, 269, 275, 275, 309, 309, 309, 309, 348, 348, 348, 348, 371, 371, 376, 376, 376, 376, 402, 402, 402, 402, 475, 475, 482, 482, 482, 482, 485, 485, 521, 521]}, "dispersion_cm-1": {"(ζ, 0, 0)": {"ζ = 0": [0, 0, 0, 84, 84, 106, 106, 111, 111, 119, 119, 127, 130, 135, 136, 142, 148, 148, 152, 152, 174, 177, 182, 183, 190, 190, 190, 209, 223, 226, 228, 239, 265, 276, 280, 280, 297, 297, 298, 298, 310, 326, 326, 338, 339, 358, 362, 381, 387, 387, 399, 399, 406, 407, 408, 409, 443, 443, 443, 449, 453, 464, 496, 515, 519, 536], "ζ = 3/4*": [74, 77, 78, 85, 98, 104, 106, 112, 112, 115, 122, 122, 129, 137, 138, 145, 146, 147, 158, 159, 161, 171, 173, 175, 181, 184, 186, 191, 197, 209, 241, 245, 255, 262, 264, 282, 293, 297, 302, 307, 311, 318, 337, 342, 345, 347, 356, 370, 376, 386, 386, 391, 395, 409, 411, 414, 453, 455, 458, 467, 478, 491, 497, 504, 505, 538], "ζ = 3/2": [71, 81, 82, 92, 98, 98, 104, 106, 112, 115, 122, 124, 132, 133, 138, 140, 147, 152, 152, 158, 167, 171, 171, 178, 182, 188, 188, 195, 201, 201, 232, 236, 259, 261, 269, 281, 297, 297, 301, 306, 311, 325, 334, 339, 341, 357, 370, 370, 374, 377, 393, 393, 394, 397, 412, 415, 441, 460, 471, 474, 477, 479, 489, 497, 517, 539]}, "(ζ, ζ, 0)": {"ζ = 0": [0, 0, 0, 84, 84, 106, 106, 111, 111, 119, 119, 127, 130, 135, 136, 142, 148, 148, 152, 152, 174, 177, 182, 183, 190, 190, 190, 209, 223, 226, 228, 239, 265, 276, 280, 280, 297, 297, 298, 298, 310, 326, 326, 338, 339, 358, 362, 381, 387, 387, 399, 399, 406, 407, 408, 409, 443, 443, 443, 449, 453, 464, 496, 515, 519, 536], "ζ = 1/3*": [57, 66, 83, 91, 97, 100, 102, 106, 115, 118, 124, 128, 130, 130, 134, 140, 144, 153, 154, 158, 167, 169, 171, 180, 180, 186, 189, 201, 210, 214, 232, 242, 248, 262, 272, 280, 296, 298, 303, 311, 313, 324, 328, 340, 342, 351, 366, 373, 380, 380, 390, 395, 397, 403, 409, 421, 439, 444, 458, 472, 473, 477, 497, 502, 517, 538], "ζ = 1/2": [71, 81, 82, 92, 98, 98, 104, 106, 112, 115, 122, 124, 132, 133, 138, 140, 147, 152, 152, 158, 167, 171, 171, 178, 182, 188, 188, 195, 201, 201, 232, 236, 259, 261, 269, 281, 297, 297, 301, 306, 311, 325, 334, 339, 341, 357, 370, 370, 374, 377, 393, 393, 394, 397, 412, 415, 441, 460, 471, 474, 477, 479, 489, 497, 517, 539]}, "(0, 0, ζ)": {"ζ = 0": [0, 0, 0, 84, 84, 106, 110, 111, 111, 119, 119, 127, 134, 135, 135, 142, 148, 148, 152, 152, 174, 177, 182, 182, 190, 190, 190, 190, 210, 223, 228, 239, 265, 280, 280, 296, 297, 297, 298, 298, 310, 310, 326, 326, 358, 358, 381, 381, 387, 387, 399, 399, 406, 408, 409, 409, 443, 443, 448, 449, 464, 464, 496, 499, 519, 536], "ζ = 3/4*": [59, 59, 88, 88, 92, 105, 105, 109, 117, 118, 118, 124, 124, 131, 135, 146, 148, 148, 157, 157, 163, 174, 174, 181, 186, 186, 190, 190, 190, 196, 246, 254, 254, 270, 273, 284, 294, 294, 301, 301, 317, 317, 335, 335, 346, 349, 349, 376, 376, 383, 383, 395, 395, 417, 417, 425, 441, 441, 449, 478, 482, 489, 489, 501, 515, 538], "ζ = 3/2": [92, 92, 92, 92, 113, 113, 113, 113, 115, 115, 116, 116, 130, 130, 130, 130, 154, 154, 160, 160, 160, 160, 171, 171, 186, 186, 188, 188, 188, 188, 261, 261, 261, 261, 269, 269, 275, 275, 309, 309, 309, 309, 348, 348, 348, 348, 371, 371, 376, 376, 376, 376, 402, 402, 402, 402, 475, 475, 482, 482, 482, 482, 485, 485, 521, 521]}}, "density_of_states": {"bin_width_cm-1": 40, "percent_of_modes": [0, 3, 12, 15, 13, 4, 6, 10, 7, 10, 6, 7, 5, 2]}, "mean_frequency_cm-1": 268, "mean_frequency_by_element_cm-1": {"Sr": 143, "Pb": 136, "Ni": 236, "O": 357}, "debye_temperature_of_the_mean_frequency_K": 514, "widest_gap_cm-1": 0, "zero_point_energy_meV_per_atom": 49.8, "vibrational_free_energy_meV_per_atom": {"50 K": 50, "100 K": 48, "200 K": 36, "298 K": 15, "600 K": -89, "1000 K": -283}, "vibrational_entropy_J_per_K_mol_atoms": {"50 K": 1.6, "100 K": 6.4, "200 K": 16.4, "298 K": 24.3, "600 K": 40.3, "1000 K": 52.7}, "isochoric_heat_capacity_J_per_K_mol_atoms": {"50 K": 4.0, "100 K": 10.4, "200 K": 18.1, "298 K": 21.3, "600 K": 23.9, "1000 K": 24.6}, "isochoric_specific_heat_at_298_K_J_per_g_K": 0.375, "mean_on_site_force_constant_N_per_m": {"Sr": 118, "Pb": 316, "Ni": 221, "O": 130}, "rms_displacement_along_one_axis_at_298_K_Å": {"Sr": 0.077, "Pb": 0.063, "Ni": 0.067, "O": 0.084}, "rms_displacement_along_one_axis_at_0_K_Å": {"Sr": 0.039, "Pb": 0.028, "Ni": 0.038, "O": 0.058}, "rms_displacement_by_axis_at_298_K_Å": {"Sr": {"c": 0.08, "perpendicular to c": 0.075}, "Pb": {"c": 0.056, "perpendicular to c": 0.067}, "Ni": {"c": 0.059, "perpendicular to c": 0.07}, "O": {"c": 0.08, "perpendicular to c": 0.086}}}, "structure": {"cell": {"a": 9.711, "c": 11.369}, "sites": [["Sr", "18e", 0.3723, 0, 0.25], ["Pb", "6a", 0, 0, 0.25], ["Ni", "6b", 0, 0, 0], ["O", "36f", 0.0202, 0.1766, 0.3836]], "relaxed_in": "r²SCAN+U (U = 2.4 eV on Ni)", "starting_structure": "a calculated one from the Materials Project"}, "ground_state": {"method": "r²SCAN+U", "program": "dft", "energy_above_hull_meV_per_atom": 0, "magnetic_order": "antiferromagnetic"}, "notes_on_the_results": {"notes": ["The optical frequencies at Γ are without the shift of the longitudinal modes, which takes none above the highest.", "The zone's boundary is listed only where a wave doubles the cell. The softest mode there has 47% of its kinetic energy on Pb, 35% on Sr and 13% on O, and moves the atoms mostly perpendicular to c. Pb moves furthest.", "The spectrum has no gap wider than 6 cm⁻¹.", "The forces are those of its calculated antiferromagnetic order at 0 K."]}, "run_times": {"this_property": ["r²SCAN+U single point, 161 runs (spin-polarised): from 46 s (44 atoms, 48 k-points) to 2.2 min (88 atoms, 24 k-points) on 16 vCPUs (AMD EPYC), summing to 4.3 h.", "PBEsol+U single point, 2 runs (44 atoms, spin-polarised): 13 s (16 k-points) and 40 s (72 k-points) on 16 vCPUs (AMD EPYC).", "PBEsol+U relaxation (44 atoms, 16 k-points, spin-polarised, 6 steps): 22 s on 16 vCPUs (AMD EPYC).", "PBEsol+U single point with band energies, 2 runs (44 atoms, 72 k-points, spin-polarised): 47 s (bands at 20 k-points) and 72 s (bands at 69 k-points) on 16 vCPUs (AMD EPYC).", "PBEsol+U DFPT permittivity and Born charges with their ground state (44 atoms, 40 k-points, further k-points of its own for the field's response, spin-polarised): 4.5 min on 16 vCPUs (AMD EPYC).", "phonopy, phonon spectrum and thermal properties from given force constants (22 atoms): 5 s on 4 vCPUs (AMD EPYC).", "phonopy, phonon density of states from given force constants (22 atoms): 3 s on 4 vCPUs (AMD EPYC).", "phonopy, phonon dispersion from given force constants (22 atoms): 2 s on 4 vCPUs (AMD EPYC).", "Together these used 72 vCPU-hours."]}}